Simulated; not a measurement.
{"formula": "TlCuCoCl5", "space_group": "P1", "property": "orbital make-up of the electronic states", "method": {"name": "r²SCAN+U+rVV10 (U = 2.3 eV on Co), with Löwdin's projections of the states", "program": "our DFT code", "known_error": "In our tests on eleven compounds of Cr to Ni, VASP's U, which acts on other orbitals than our DFT code's, gave the d states 1 to 9 points more of the valence edge, in one made the lowest empty state another band's, and moved the d states' centre up by up to 0.4 eV and the anion's p down by up to 0.6 in the five where those were compared, while another choice of orbitals often changes a share by 10 to 60% of itself."}, "notes": ["Our DFT code projects the states on free atoms' orbitals, made orthogonal by Löwdin's method, and our own script averages over energy, so counts and shares are approximate.", "A shell's centre is the mean energy of the middle 80% of its filled states, over all its element's atoms, and its marks are the means around their 10% and 90% points. Its count includes its share of the bonds, so a formally empty shell has one too.", "Energies are from the valence-band top, and states are counted down to −12 eV, or −17 for Tl 6s, Tl 6p and Cl 3p. A shell may have gaps between its marks, so its centre is a mean and needn't be a level. Weight in a distant band can pull a mark far out, and the centre too.", "The U lowers the filled states of the shell that it acts on and raises the empty ones, so these figures depend on its size.", "The shares of the highest filled and the lowest empty state are means over any states that are degenerate with them. Those within 0.3 eV can differ, since a flatter band nearby can outweigh that state.", "The rest of the states lies in shells that aren't named, such as most elements' outer s, or in no orbital, as between the atoms. Most metals' empty p shells aren't projected on, so their neighbours' counts and shares take in part of that weight.", "These states are calculated without spin–orbit coupling, which would split Tl 6p.", "The remaining notes are on the crystal's structure and ground state.", "r²SCAN binds monovalent Cu in halides too weakly against divalent Cu and the metal, by 0.3 to 0.5 eV for each Cu atom in our tests against measurement. So it makes the real CuCl, CuBr and CuI unstable, and halides with less Cu too stable.", "r²SCAN+U+rVV10 can choose the wrong magnetic order, or give one to a crystal that really has none."], "caution": "The crystal's structure or ground state is in some doubt; see the notes after the results.", "values": {"filled_shells": {"Tl 6s": {"electrons_per_atom": 2.0, "centre_eV": -2.83, "lower_mark_eV": -4.7, "upper_mark_eV": -0.3}, "Tl 6p": {"electrons_per_atom": 0.8, "centre_eV": null, "lower_mark_eV": null, "upper_mark_eV": -1.1}, "Cu 3d": {"electrons_per_atom": 9.4, "centre_eV": -2.23, "lower_mark_eV": -4.1, "upper_mark_eV": -0.8}, "Co 3d": {"electrons_per_atom": 7.2, "centre_eV": -3.17, "lower_mark_eV": -5.1, "upper_mark_eV": -0.8}, "Cl 3p": {"electrons_per_atom": 5.5, "centre_eV": -2.34, "lower_mark_eV": -4.6, "upper_mark_eV": -0.6}}, "shares_within_0.3_eV_of_the_valence_band_top_percent": {"Cl 3p": 59, "Co 3d": 14, "Cu 3d": 13, "Tl 6s": 13, "Tl 6p": 1, "the rest": 1}, "shares_within_0.3_eV_of_the_conduction_band_bottom_percent": {"Cu 3d": 52, "Cl 3p": 43, "Co 3d": 2, "the rest": 3}, "shares_of_the_highest_filled_state_percent": {"Cl 3p": 57, "Co 3d": 18, "Tl 6s": 14, "Cu 3d": 11, "Tl 6p": 1, "the rest": 1}, "shares_of_the_lowest_empty_state_percent": {"Cu 3d": 52, "Cl 3p": 42, "Co 3d": 2, "the rest": 4}}, "structure": {"cell": {"a": 7.006, "b": 7.205, "c": 8.431, "alpha": 100.35, "beta": 101.55, "gamma": 104.3}, "sites": [["Tl", "1a", 0, 0, 0], ["Tl", "1a", 0.2939, 0.7318, 0.468], ["Cu", "1a", 0.6445, 0.3656, 0.7334], ["Cu", "1a", 0.6482, 0.3685, 0.231], ["Co", "1a", 0.345, 0.6598, 0.9662], ["Co", "1a", 0.9527, 0.0776, 0.5026], ["Cl", "1a", 0.0552, 0.61, 0.7698], ["Cl", "1a", 0.2445, 0.1289, 0.6979], ["Cl", "1a", 0.3476, 0.422, 0.1136], ["Cl", "1a", 0.4219, 0.9471, 0.1585], ["Cl", "1a", 0.5381, 0.391, 0.4668], ["Cl", "1a", 0.5836, 0.6608, 0.8177], ["Cl", "1a", 0.7092, 0.0702, 0.6476], ["Cl", "1a", 0.7709, 0.3508, 0.0007], ["Cl", "1a", 0.8766, 0.7903, 0.3089], ["Cl", "1a", 0.9501, 0.3117, 0.3522]], "relaxed_in": "r²SCAN+U+rVV10 (U = 2.3 eV on Co)", "starting_structure": "a calculated one from the Alexandria database"}, "ground_state": {"method": "r²SCAN+U+rVV10", "program": "our DFT code", "energy_above_hull_meV_per_atom": 49, "magnetic_order": "antiferromagnetic"}, "notes_on_the_results": {"notes": ["Part of Tl 6p lies far down, among the s bands, which pull its lower mark down to −15.0 eV, and can pull its centre too, which comes out at −5.15 eV, so neither is given as a value.", "The remaining notes are on the crystal's structure and ground state.", "The crystal's relaxation began in space group C2/c with 16 atoms in the primitive cell, and didn't keep that symmetry.", "The electrons with a U may settle in several states, and this is the lowest that a search found in this cell.", "The crystal has moments on Cu, which has no U, and in our tests on such compounds the gap in r²SCAN+U+rVV10 was typically a third of HSE06's."]}, "run_times": {"this_property": ["Our DFT code, r²SCAN+U+rVV10 single point with density of states (32 atoms, 4×4×4 k-mesh, 252-point k-mesh for the density of states, spin-polarised): 25 min on 16 vCPUs (Intel Xeon)."]}}